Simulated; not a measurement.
{"formula": "Ba4MgGa3", "space_group": "Pmm2", "property": "Bader charges", "method": {"name": "r²SCAN, with Bader's analysis of the density", "program": "our DFT code", "known_error": "In our tests on over 100 crystals, our DFT code's and VASP's mean charges of an element differed by 0.01 e in the median, and by about 0.3 e at most, in perchlorates, where our DFT code's match a calculation with all the electrons."}, "notes": ["Sites are numbered by element in the order of the structure's list, and are given only where an element's atoms differ by 0.05 e or more.", "A Bader charge is not an oxidation state: in a salt it's usually smaller, and in an alloy it also counts how the atoms share the space.", "Our own script averages the atoms' charges, and gives any maximum of the density on a bond between two like atoms of a non-metal or metalloid to those atoms.", "Electrons between the atoms, as in an electride, count as an atom's unless the density has a maximum there."], "caution": "The crystal's structure or ground state is in some doubt; see the notes after the results.", "values": {"mean_charges_e": {"Ba": 1.02, "Mg": 0.36, "Ga": -1.49}, "charges_of_unlike_sites_e": {"Ba1": 1.03, "Ba2": 1.04, "Ba3": 1.07, "Ba4": 0.96, "Ga1": -1.1, "Ga2": -2.29, "Ga3": -1.07}, "mean_basin_volumes_Å3": {"Ba": 35.7, "Mg": 26.4, "Ga": 42.7}}, "structure": {"cell": {"a": 4.753, "b": 5.393, "c": 11.594}, "sites": [["Ba", "1a", 0, 0, 0], ["Ba", "1b", 0, 0.5, 0.4778], ["Ba", "1c", 0.5, 0, 0.2803], ["Ba", "1d", 0.5, 0.5, 0.7816], ["Mg", "1a", 0, 0, 0.6748], ["Ga", "1b", 0, 0.5, 0.1855], ["Ga", "1c", 0.5, 0, 0.5752], ["Ga", "1d", 0.5, 0.5, 0.0852]], "relaxed_in": "r²SCAN", "starting_structure": "a calculated one from the Alexandria database"}, "ground_state": {"method": "r²SCAN", "program": "our DFT code", "energy_above_hull_meV_per_atom": 75, "magnetic_order": "ferromagnetic", "kind_of_order_is_decided_in_this_method": false}, "notes_on_the_results": {"notes": ["The remaining notes are on the crystal's structure and ground state.", "The magnetic order is undecided, since a rougher run with opposed spins, which are slight within the atomic spheres, ended near or below parallel spins and wasn't followed up. DFT often gives a metal weak moments that the real one lacks, so this one's may not be real."]}, "run_times": {"this_property": ["Our DFT code, r²SCAN single point with Bader charges (8 atoms, 294 k-points, spin-polarised): 84 s on 16 vCPUs (AMD EPYC)."]}}